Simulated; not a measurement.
{"formula": "Cu5O(PO4)3", "space_group": "P2_1/m", "property": "Bader charges", "method": {"name": "r²SCAN, with Bader's analysis of the density", "program": "our DFT code", "known_error": "In our tests on over 100 crystals, our DFT code's and VASP's mean charges of an element differed by 0.01 e in the median, and by about 0.3 e at most, in perchlorates, where our DFT code's match a calculation with all the electrons."}, "notes": ["Sites are numbered by element in the order of the structure's list, and are given only where an element's atoms differ by 0.05 e or more.", "A Bader charge is not an oxidation state: in a salt it's usually smaller, and in an alloy it also counts how the atoms share the space.", "Our own script averages the atoms' charges, and gives any maximum of the density on a bond between two like atoms of a non-metal or metalloid to those atoms.", "Electrons between the atoms, as in an electride, count as an atom's unless the density has a maximum there.", "The remaining notes are on the crystal's structure and ground state.", "Without a U, r²SCAN can turn an insulating oxide or halide with moments into a metal.", "r²SCAN can give a metal moments that are too large, or that the real one lacks, and can choose the wrong order."], "caution": "The crystal's structure or ground state is in some doubt; see the notes after the results.", "values": {"mean_charges_e": {"Cu": 1.31, "P": 3.87, "O": -1.4}, "charges_of_unlike_sites_e": {"Cu1": 1.32, "Cu2": 1.37, "Cu3": 1.27, "Cu4": 1.29, "O1": -1.44, "O2": -1.45, "O3": -1.03, "O4": -1.41, "O5": -1.41, "O6": -1.47, "O7": -1.49, "O8": -1.42, "O9": -1.39, "O10": -1.42}, "mean_basin_volumes_Å3": {"Cu": 10.2, "P": 2.8, "O": 13.8}}, "structure": {"cell": {"a": 8.064, "b": 6.129, "c": 9.862, "beta": 91.13}, "sites": [["Cu", "2e", 0.068, 0.25, 0.1137], ["Cu", "2e", 0.2743, 0.25, 0.5412], ["Cu", "2e", 0.3515, 0.25, 0.9228], ["Cu", "4f", 0.3573, 0.5019, 0.2189], ["P", "2e", 0.6377, 0.25, 0.5071], ["P", "2e", 0.6554, 0.25, 0.1127], ["P", "2e", 0.9943, 0.25, 0.7759], ["O", "2e", 0.0816, 0.25, 0.6433], ["O", "2e", 0.1147, 0.25, 0.9006], ["O", "2e", 0.3029, 0.25, 0.1192], ["O", "2e", 0.4644, 0.25, 0.4351], ["O", "2e", 0.5998, 0.25, 0.6651], ["O", "2e", 0.5861, 0.25, 0.9643], ["O", "2e", 0.8401, 0.25, 0.1087], ["O", "4f", 0.1187, 0.5444, 0.2115], ["O", "4f", 0.2581, 0.5528, 0.5281], ["O", "4f", 0.4073, 0.5416, 0.8136]], "relaxed_in": "r²SCAN", "starting_structure": "a calculated one from the Materials Project"}, "ground_state": {"method": "r²SCAN", "program": "our DFT code", "energy_above_hull_meV_per_atom": 43, "magnetic_order": "ferrimagnetic", "kind_of_order_is_decided_in_this_method": false}, "notes_on_the_results": {"notes": ["The remaining notes are on the crystal's structure and ground state.", "The magnetic order is undecided, since the lowest states are too close to rank with confidence.", "The ground state's Fermi level lies about 0.3 eV below a gap of about 0.5 eV, with 2 holes between them for every 42 atoms."]}, "run_times": {"this_property": ["Our DFT code, r²SCAN single point with Bader charges (42 atoms, 200 k-points, spin-polarised): 3.9 min on 16 vCPUs (AMD EPYC)."]}}